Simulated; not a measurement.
{"formula": "La3Ru3Zn8", "space_group": "Immm", "property": "Bader charges", "method": {"name": "r²SCAN, with Bader's analysis of the density", "program": "our DFT code", "known_error": "In our tests on over 100 crystals, our DFT code's and VASP's mean charges of an element differed by 0.01 e in the median, and by about 0.3 e at most, in perchlorates, where our DFT code's match a calculation with all the electrons."}, "notes": ["Sites are numbered by element in the order of the structure's list, and are given only where an element's atoms differ by 0.05 e or more.", "A Bader charge is not an oxidation state: in a salt it's usually smaller, and in an alloy it also counts how the atoms share the space.", "Our own script averages the atoms' charges, and gives any maximum of the density on a bond between two like atoms of a non-metal or metalloid to those atoms.", "Electrons between the atoms, as in an electride, count as an atom's unless the density has a maximum there."], "structure": {"cell": {"a": 4.33, "b": 9.906, "c": 12.41}, "sites": [["La", "2a", 0, 0, 0], ["La", "4i", 0, 0, 0.3406], ["Ru", "2d", 0.5, 0, 0.5], ["Ru", "4h", 0, 0.2225, 0.5], ["Zn", "8l", 0, 0.2748, 0.1161], ["Zn", "8l", 0, 0.355, 0.3271]], "relaxed_in": "r²SCAN", "starting_structure": "a calculated one from the Alexandria database"}, "values": {"mean_charges_e": {"La": 1.38, "Ru": -0.82, "Zn": -0.21}, "charges_of_unlike_sites_e": {"La1": 1.47, "La2": 1.34, "Ru1": -0.74, "Ru2": -0.86, "Zn1": -0.16, "Zn2": -0.27}, "mean_basin_volumes_Å3": {"La": 22.1, "Ru": 19.8, "Zn": 17.6}}, "ground_state": {"method": "r²SCAN", "program": "our DFT code", "energy_above_hull_meV_per_atom": 72, "magnetic_order": "none"}, "run_times": {"this_property": ["Our DFT code, r²SCAN single point with Bader charges (14 atoms, 375 k-points): 19 s on 16 vCPUs (AMD EPYC)."]}}